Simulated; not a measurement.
{"formula": "Ag2BeSiSe4", "space_group": "I-4", "property": "doping limits", "method": {"name": "r²SCAN supercells of the charged native defects, at one k-point, corrected for their size, and set against HSE06's band edges", "program": "VASP 6.6.1, with our DFT code for the band edges and the permittivity, and pydefect 0.10.1 for the correction", "known_error": "Where two crystals' limits differed by 0.75 eV or more, the one with the lower value had reached the higher measured carrier density in 26 of 26 p-type pairs, mostly against three oxides, and 36 of 47 n-type ones, and in wide gaps the limits can be too hopeful by 0.7 eV or more."}, "notes": ["The limits are from vacancies of Ag, Be, Si and Se; the vacancy of a whole SiSe₄ ion; interstitial Ag, Be, Si and Se; the antisites Se on Ag, Se on Be, Se on Si, Ag on Se, Be on Se, Be on Ag, Si on Ag, Si on Be, Be on Si and Si on Se. Net charges are in brackets, with any spin. With its electrons paired, each is taken at its usual charges, or, if it has none, at growing charges of both signs, up to one that is too great for it, and beyond 4 only as far as its ions' full charges lead. Unpaired electrons are tried where one of those states has a level for them. A listed state needn't be the defect's stable one anywhere in the gap, and at a high charge may include carriers that the host traps beside it. No molecular ion was calculated as an interstitial. The supercell has 48 atoms, and its images lie 10.7 Å apart. There, at one mean-value k-point, away from Γ, VASP relaxed 74 defect structures with PBEsol, and then, with r²SCAN, each defect's best at each charge that it held. A relaxation stops, often at its first step in the second functional, once it is predicted to gain under 4 meV more in the first or 8 meV in the second, and that gain is counted. One that runs out of steps may have up to 50 meV left. The size correction (after Kumagai and Oba) uses a static permittivity of 8.9 to 9.6 by axis.", "A limit is the Fermi level at which the first of these native defects costs nothing, and says nothing of whether a dopant dissolves or is shallow.", "The remaining notes are on the crystal's structure and ground state.", "r²SCAN puts Cu's and Ag's filled d levels too high, so such a compound's gap is typically 0.6 to 1.1 eV too narrow, and can close."], "structure": {"cell": {"a": 5.907, "c": 10.243}, "sites": [["Ag", "2a", 0, 0, 0], ["Ag", "2c", 0, 0.5, 0.25], ["Be", "2b", 0, 0, 0.5], ["Si", "2d", 0, 0.5, 0.75], ["Se", "8g", 0.1946, 0.2484, 0.6219]], "relaxed_in": "r²SCAN", "starting_structure": "a calculated one from the Alexandria database"}, "values": {"host_band_gap_eV": 2.44, "p_type_limit_above_valence_band_eV": 0.03, "n_type_limit_below_conduction_band_eV": 1.17, "growth_for_these_limits": "the best for each doping"}, "ground_state": {"method": "r²SCAN", "program": "our DFT code", "energy_above_hull_meV_per_atom": 17, "magnetic_order": "none"}, "notes_on_the_results": {"notes": ["Aligned by the mean electrostatic potential, HSE06's valence-band top lies 0.39 eV below r²SCAN's, and its conduction-band bottom 0.17 eV above r²SCAN's, whose gap is 1.87 eV with the supercell's settings. The chemical potentials are bounded by the crystal's competing phases, calculated in our DFT code with r²SCAN at 0 K. Any lower form of its own formula is ignored. These energies put the crystal 17 meV per atom above its competing phases of other formulas, which is within the functional's error, so it is taken as level with them, which narrows the chemical potentials' range or fixes them.", "p-type limit: 0.03 eV, counted from the valence-band top into the gap. With the Fermi level there, Si on Be (2+) costs nothing. The mean of this limit and that from DD-RSH-CAM's edge is too near zero to tell whether p-type doping is hindered. This is with chemical potentials, counted from the elements at 0 K, of −0.27 eV for Ag, −1.88 eV for Be, −1.58 eV for Si and 0.00 eV for Se, in equilibrium with elemental Se, solid BeSe from the Materials Project, solid Ag₈SiSe₆ from Alexandria and solid SiSe₂ (structure by analogy). The limit depends on how stable solid SiSe₂ really is, for which only a predicted structure was used.", "In that growth, with the Fermi level at the valence-band top, the formation energies, in the order in which the donors would pin it, are −0.07 eV for Si on Be (2+), 0.41 eV for Be on Ag (+), 0.43 eV for interstitial Ag (+), 1.06 eV for Se on Be (2+), 1.84 eV for Si on Ag (3+), 1.26 eV for the Se vacancy (2+), 1.46 eV for interstitial Be (2+), 0.76 eV for Se on Ag (+), 3.39 eV for the SiSe₄ vacancy (4+), 1.74 eV for Se on Si (2+), 0.96 eV for Se on Be (+, spin 1/2), 4.02 eV for Be on Se (4+), 2.03 eV for Si on Ag (2+, spin 1/2), 1.04 eV for Se on Si (+, spin 1/2), 3.27 eV for Ag on Se (3+), 4.37 eV for interstitial Si (4+), 3.47 eV for interstitial Si (3+, spin 1/2), 3.74 eV for Be on Se (3+, spin 1/2), 2.75 eV for interstitial Si (2+), 1.53 eV for Si on Be (+, spin 1/2), 3.13 eV for Be on Se (2+), 1.89 eV for Ag on Se (+), 2.15 eV for the Se vacancy (+, spin 1/2), 2.89 eV for interstitial Be (+, spin 1/2), 3.66 eV for interstitial Si (+, spin 1/2) and 4.48 eV for Be on Se (+, spin 1/2). Where a defect costs more at a greater charge, by these energies it never takes that charge with the Fermi level in the gap. Si on Be (2+) has 4 Se at 2.30 Å, where Be had 4 Se at 2.24 Å.", "n-type limit: 1.17 eV, counted from the conduction-band bottom into the gap. With the Fermi level there, the Ag vacancy (−) costs nothing. This is with chemical potentials, counted from the elements at 0 K, of 0.00 eV for Ag, −1.34 eV for Be, −0.50 eV for Si and −0.54 eV for Se, in equilibrium with elemental Ag, solid BeSe from the Materials Project, solid Ag₈SiSe₆ from Alexandria and solid SiSe₂ (structure by analogy).", "In that growth, with the Fermi level at the conduction-band bottom, the formation energies, in the order in which the acceptors would pin it, are −1.17 eV for the Ag vacancy (−), −1.88 eV for the Be vacancy (2−), −1.38 eV for Be on Si (2−), −0.44 eV for the Be vacancy (−, spin 1/2), 0.11 eV for the Si vacancy (4−), 0.34 eV for the Si vacancy (3−, spin 1/2), 0.38 eV for Be on Si (−, spin 1/2), 2.07 eV for the Se vacancy (3−, spin 1/2), 1.51 eV for the Se vacancy (2−), 1.59 eV for interstitial Se (2−), 1.77 eV for Si on Se (2−), 2.71 eV for Ag on Se (3−), 4.32 eV for Be on Se (4−), 3.39 eV for Be on Se (3−, spin 1/2), 2.57 eV for Ag on Se (2−, spin 1/2), 2.89 eV for Be on Se (2−), 1.79 eV for Si on Se (−, spin 1/2), 1.80 eV for the Se vacancy (−, spin 1/2), 2.20 eV for Ag on Se (−), 2.34 eV for interstitial Se (−, spin 1/2) and 3.71 eV for Be on Se (−, spin 1/2). Where a defect costs more at a greater charge, by these energies it never takes that charge with the Fermi level in the gap. Around the Ag vacancy (−), its 4 nearest Se (at first 2.67 Å away) move about 0.15 Å inwards.", "HSE06 often falls short in a gap this wide. DD-RSH-CAM, a hybrid whose exact exchange follows the crystal's screening in r²SCAN, puts the band edges 2.9 eV apart, by our DFT code and without spin–orbit coupling. With its edges in place of HSE06's, the same defects would give a p-type limit of 0.26 eV and an n-type limit of 1.40 eV. In our tests on four oxides and nitrides, published n-type limits lay within about 0.2 eV of DD-RSH-CAM's, and three p-type ones between the two hybrids'.", "Se on Ag (3+), Se on Ag (2+), Se on Be (4+), Se on Be (3+) and Ag on Se (2+) are left out, since each doesn't hold that charge here, and takes electrons from the valence band or from distant atoms. Interstitial Se (3−) is left out, since it doesn't hold that charge here, and gives electrons to the conduction band or to distant atoms. Whether a defect holds a charge was tested only in PBEsol or r²SCAN, so a state that is left out might be held with the Fermi level between r²SCAN's band edge and HSE06's. The p-type limit lies beyond r²SCAN's own band edge, so such a state could pin the Fermi level sooner. A hole or an electron in a wide orbital that is made of a band's own states is taken to move with that band's edge from r²SCAN to HSE06. The formation energies above include that change, which is 0.79 eV for interstitial Si (4+), 0.39 eV for interstitial Si (3+, spin 1/2), 0.79 eV for Se on Si (2+), 0.79 eV for Ag on Se (3+) and 0.39 eV for Be on Si (−, spin 1/2)."]}, "run_times": {"this_property": ["Our DFT code, r²SCAN single point (8 atoms, 4×4×4 k-mesh): 11 s on 4 vCPUs (AMD EPYC).", "Our DFT code, HSE06 single point with band energies (8 atoms, 4×4×4 k-mesh, bands at 2 k-points): 35 s on 16 vCPUs (AMD EPYC).", "Our DFT code, r²SCAN single point with band energies (8 atoms, 5×5×5 k-mesh, bands at 4 k-points): 9 s on 4 vCPUs (AMD EPYC).", "Our DFT code, r²SCAN DFPT Γ-point phonons, permittivity and Born charges with their ground state (8 atoms, 5×5×5 k-mesh, further k-points of its own for the field's response): 58 s on 16 vCPUs (AMD EPYC).", "pydefect, finite-size charge corrections, 121 runs: 2 to 3 s each on 4 vCPUs, summing to 4.5 min.", "Our DFT code, r²SCAN DFPT permittivity and Born charges with their ground state (8 atoms, 5×5×5 k-mesh, further k-points of its own for the field's response): 2.0 min on 4 vCPUs (Intel Xeon 6975P-C).", "Our DFT code, RPA@r²SCAN dielectric matrix at one q-point with its ground state (8 atoms, 4 k-points, 745 empty bands, 150 eV screening cutoff): 13 s on 16 vCPUs (AMD EPYC).", "Our DFT code, DD-RSH-CAM single point (8 atoms, 4×4×4 k-mesh): 43 s on 16 vCPUs (AMD EPYC).", "Our DFT code, DD-RSH-CAM's screened stand-in single point with band energies (8 atoms, 4×4×4 k-mesh, bands at 2 k-points): 49 s on 16 vCPUs (AMD EPYC).", "Its runs, timed or not, include those on the perfect crystal, and any on an element, but not those behind its hull of competing phases."]}}